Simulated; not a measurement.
{"formula": "Li4MnFeO6", "space_group": "C2", "property": "altermagnetism and spin splitting", "method": {"name": "r²SCAN+U (U = 1.7 eV on Mn and 2.5 eV on Fe)", "program": "dft", "known_error": "Its classing of a given order agreed with a second analysis for all 137 antiferromagnets in our tests, so it is as sure as the calculated order and structure."}, "notes": ["In the calculated order, spins are opposed in all of the Fe–Mn pairs at 2.85 Å and in none at 2.88 Å. The real crystal's pattern can be another.", "The remaining notes are on the crystal's structure and ground state.", "In our tests on oxides, the gap in r²SCAN with a U missed measured ones by 0.5 eV on average, and was about as often too wide as too narrow.", "r²SCAN+U can choose the wrong magnetic order, or give one to a crystal that really has none."], "structure": {"cell": {"a": 4.91, "b": 8.67, "c": 4.98, "beta": 108.28}, "sites": [["Li", "2a", 0, 0, 0], ["Li", "2a", 0, 0.3187, 0], ["Li", "2a", 0, 0.65, 0], ["Li", "2b", 0, 0.1577, 0.5], ["Mn", "2b", 0, 0.4963, 0.5], ["Fe", "2b", 0, 0.829, 0.5], ["O", "4c", 0.2229, 0.653, 0.7288], ["O", "4c", 0.2372, 0.4822, 0.2676], ["O", "4c", 0.243, 0.8385, 0.2814]], "relaxed_in": "r²SCAN+U (U = 1.7 eV on Mn and 2.5 eV on Fe)", "starting_structure": "a calculated one from the Open Quantum Materials Database"}, "values": {"is_altermagnet": false, "largest_spin_moment_within_a_sphere_μB": 3.34}, "ground_state": {"method": "r²SCAN+U", "program": "dft", "energy_above_hull_meV_per_atom": 10, "magnetic_order": "antiferromagnetic"}, "notes_on_the_results": {"notes": ["It isn't an altermagnet, since a translation takes one spin's atoms to the other's, which makes the two spins' bands the same at every k-point. None of the orders that were searched is one."]}}